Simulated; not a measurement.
{"formula": "BaRuAuP", "space_group": "P4/nmm", "property": "orbital make-up of the electronic states", "method": {"name": "r²SCAN, with Löwdin's projections of the states", "program": "our DFT code", "known_error": "In our tests on 61 crystals, our DFT code and VASP agreed within 0.05 eV on a centre and 1 point on a share nine times in ten, but another choice of orbitals often changes a share by 10 to 60% of itself, and typically moves a centre by 0.1 eV, or by 0.3 for an early metal's d and 0.7 for a metal's p."}, "notes": ["Our DFT code projects the states on free atoms' orbitals, made orthogonal by Löwdin's method, and our own script averages over energy, so counts and shares are approximate.", "A shell's centre is the mean energy of the middle 80% of its filled states, over all its element's atoms, and its marks are the means around their 10% and 90% points. Its count includes its share of the bonds, so a formally empty shell has one too.", "Energies are from the Fermi level, and states are counted down to −12 eV, or −17 for Ba 5p and P 3p. A shell may have gaps between its marks, so its centre is a mean and needn't be a level. Weight in a distant band can pull a mark far out, and the centre too.", "Densities of states are of both spins, and are converged to about 5%, except beside narrow peaks and in dips. Those at the Fermi level are averaged over about 0.1 eV, so beside a steep edge they take in its tail.", "The rest of the states lies in shells that aren't named, such as most elements' outer s, or in no orbital, as between the atoms. Most metals' empty p shells aren't projected on, so their neighbours' counts and shares take in part of that weight.", "The empty d shell of Ba is projected on for the shares, and not for the counts.", "The d shell of Ba is wide enough to take in part of the neighbours' states, so its weight at the Fermi level can be too high.", "These states are calculated without spin–orbit coupling, which would split Au 5d and Ba 5p."], "structure": {"origin_choice": 2, "cell": {"a": 4.025, "c": 11.32}, "sites": [["Ba", "2c", 0.25, 0.25, 0.2604], ["Ru", "2a", 0.75, 0.25, 0], ["Au", "2b", 0.75, 0.25, 0.5], ["P", "2c", 0.25, 0.25, 0.8982]], "relaxed_in": "r²SCAN", "starting_structure": "a calculated one from the Alexandria database"}, "values": {"filled_shells": {"Ba 5p": {"electrons_per_atom": 6.0, "centre_eV": -14.1, "lower_mark_eV": -14.5, "upper_mark_eV": -13.4}, "Ru 4d": {"electrons_per_atom": 7.6, "centre_eV": -2.9, "lower_mark_eV": -6.0, "upper_mark_eV": -0.9}, "Au 5d": {"electrons_per_atom": 9.8, "centre_eV": -4.45, "lower_mark_eV": -5.6, "upper_mark_eV": -3.2}, "P 3p": {"electrons_per_atom": 3.8, "centre_eV": -4.32, "lower_mark_eV": -6.0, "upper_mark_eV": -1.6}}, "states_at_the_fermi_level_per_eV_per_atom": 0.36, "mean_states_per_eV_per_atom_in_ranges_from_the_fermi_level": {"−1.5 to 0 eV": 0.55, "−0.3 to 0 eV": 0.32, "0 to 0.3 eV": 0.37, "0 to 1.5 eV": 0.44}, "shares_at_the_fermi_level_percent": {"Ru 4d": 29, "Ba 5d": 28, "P 3p": 11, "Au 5d": 3, "the rest": 28}, "states_at_the_fermi_level_per_eV_per_atom_of_its_element": {"Ba 5d": 0.4, "Ru 4d": 0.42, "Au 5d": 0.048, "P 3p": 0.16}}, "ground_state": {"method": "r²SCAN", "program": "our DFT code", "energy_above_hull_meV_per_atom": 83, "magnetic_order": "none"}, "notes_on_the_results": {"notes": ["Within 1.5 eV of the Fermi level the density of states, per eV and atom and averaged over about 0.1 eV, is highest (0.84) at −1.40 eV. It stays above half of that from −2.68 to −0.63 eV, which reaches beyond those 1.5 eV. Within 1.5 eV of the Fermi level it is lowest (0.29) at −0.25 eV."]}, "run_times": {"this_property": ["Our DFT code, r²SCAN single point with density of states, 2 runs (8 atoms, 324 k-points, 1,536-point k-mesh for the density of states): 12 to 15 s each on 16 vCPUs (AMD EPYC).", "Of these, the runs added for the analysis of the shells (methods run: r²SCAN) used 4.0 vCPU-minutes.", "Of these, the runs added for the analysis of the Fermi level (methods run: r²SCAN) used 3.2 vCPU-minutes.", "A calculation may also rest on runs that weren't added for it."]}}